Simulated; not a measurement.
{"property": "local vibrational modes of a defect", "host": "germanium", "formula": "Ge", "defect": "B on a site of Ge paired with an interstitial Li", "symbol": "B_Ge–Li_i", "charge": "0", "space_group_of_the_host": "Fd-3m", "series": ["Local modes of B on a site of Ge paired with another defect, in germanium", "Local modes of B_Ge–Li_i in germanium, by charge", "Local modes of B_Ge–Li_i(0) across hosts"], "method": "Every value is calculated by DFT, and not measured, in the plane-wave PAW program VASP 6.6.1, and is in the meta-GGA r²SCAN unless it's under another method's name. The cell has 64 sites, on the measured lattice (at 298 K, doi:10.1107/S0021889875010965), with a shifted 2×2×2 k-mesh, a cutoff of 500 eV and the PAW files B_GW, Ge_d and Li_sv_GW. Each run began with a rough one in PBEsol. The form and spin that it starts from were the lowest at this charge in HSE06, in a search of many sites, shapes and spins in our DFT code, on an earlier build, in which this charge is stable for some Fermi levels. That leaves out states whose carrier spreads into the host's bands. Such a search misses a lower form in about 4% of cases. r²SCAN relaxed that start, and moved each light atom (Li#2 and B#1) by ±0.02 Å along three axes. The other force constants began as the perfect supercell's in r²SCAN, with guessed springs for new bonds. Those that a local mode needs were then calculated, by further moves along it, until at least 95% of it lay along calculated moves. That analysis is by our own code. To compare methods, the GGAs PBEsol and RPBE were each set to relax the defect in that cell, and to move it there along the highest of those modes, up to three (only the highest of a degenerate set), allowing for a small change in their shape. All keep that one lattice. Each method's own would change its values. There is no dispersion term, spin–orbit coupling, temperature or zero-point expansion of the lattice.", "lab_check": "For modes of heavier atoms, r²SCAN passed a check against 45 measured lines in semiconductors, with none in an oxide. It found no mode for one. Its harmonic values of the rest were 2.0% off on average and 9% at worst, and its changes between defects in one host were 8% off, with the right sign in 269 of the 270 that were over 3%. HSE06 was about 2% off, and PBEsol and RPBE 3 to 4% too low. Over both H and heavier atoms, 45 isotope shifts were 4.6% off. Most of the measured lines were read in abstracts, reviews and tables, and no mode in a gap of the host's bands was among them.", "known_error": "No larger cell was tried in this host. In silicon, a cell of this size with this k-mesh mostly gave wavenumbers up to 3% lower than one of 216 sites, and another structure for H beside Pt or Ag. Harder PAW files at 950 eV changed 115 defects' modes by 0.5% on average and 7% at most. Moving every atom changed three defects' by at most 0.2%. A mode near a band's edge can count as local in one cell and not in another, and one can be missed if it's weakly localised, above all in a gap, or if it lies mostly on a displaced neighbour. Under 1,000 cm⁻¹ HSE06's values, which come from its forces, are now and then rough. ", "definitions": "A local mode here lies outside the perfect crystal's phonon bands (over 1% above their top, or in a gap and 2.5% clear of them), and has at least 30% of its kinetic energy on the light atoms and their neighbours. The defect's other atoms may have modes of their own, which are given apart, and only where they were calculated and lie over 2% above the bands. The point group is that of the atoms within about 3 Å of the defect, to 0.05 Å. Modes that it makes degenerate are given as one, at their mean, since the cell's shape and its k-points can split them, and can lower the point group too. Wavenumbers are harmonic unless they're called anharmonic, and are for each element's commonest isotope. Whether a mode shows in infrared absorption or Raman scattering isn't calculated. A light atom's force constants and own wavenumbers are with every other atom held, along its three principal axes, and aren't lines of a spectrum. Its quartiles are those of the wavenumbers among which its kinetic energy along that axis is shared once all atoms move. Inside the host's bands these are rough, since they rest mostly on the perfect crystal's force constants, and are no sharp lines. A small v is a vacancy.", "notes": ["In a cell of 64 sites with one k-point the highest compared wavenumber moved by +8%, so the methods aren't compared there, and HSE06 wasn't run.", "Its values may then still depend on the cell's size and the k-points."], "structure_in_r²SCAN": {"shape": "One B lies on a 4-fold site of Ge, with 4 Ge at 2.15 to 2.20 Å and 1 Li at 2.31 Å. One Li lies between the sites, with 1 B at 2.31 Å and 9 Ge at 2.53 to 2.90 Å. Those two atoms are 2.31 Å apart.", "point_group": "C3v", "atoms_Å": {"B#1": "0.000 0.000 0.000", "Li#2": "1.334 1.335 -1.334", "Ge#3": "-1.243 -1.243 1.243", "Ge#4": "-1.320 1.246 -1.246", "Ge#5": "1.246 -1.320 -1.246", "Ge#6": "1.246 1.246 1.320", "Ge#7": "-0.083 2.816 -2.816", "Ge#8": "2.816 -0.083 -2.816", "Ge#9": "2.816 2.816 0.083", "Ge#10": "1.403 1.403 -4.232", "Ge#11": "4.232 1.403 -1.403", "Ge#12": "1.403 4.232 -1.403"}, "largest_force_left_eV/Å": 0.005}, "electrons_in_r²SCAN": {"net_spin_μB": 0, "least_gap_within_one_spin_at_the_k_point_eV": 0.88, "energies_of_other_net_spins_above_it_unrelaxed_eV": {"2 μB": 0.87}}, "top_of_the_host's_phonon_bands_in_r²SCAN": "297 cm⁻¹, from the force constants of a perfect cell of 216 sites.", "local_modes": [{"r²SCAN_wavenumber_cm⁻¹": 570, "degeneracy": 1, "lies": "92% above the host's phonon bands", "motion": "It mainly stretches Ge#3–B#1.", "shares_of_its_kinetic_energy": {"B#1": 0.91, "Li#2": 0.04, "Ge#3": 0.04}, "moves_for_a_longest_of_1": {"B#1": "-0.58 -0.58 0.58", "Li#2": "0.16 0.16 -0.16", "Ge#3": "0.04 0.04 -0.04"}, "changes_of_bonds_with_those_moves": {"B#1–Li#2": 1.28, "Li#2–Ge#4": 0.17, "Li#2–Ge#6": 0.17, "Li#2–Ge#5": 0.17, "Li#2–Ge#12": -0.17, "Li#2–Ge#10": -0.17, "Li#2–Ge#11": -0.17, "B#1–Ge#3": -1.08, "B#1–Ge#5": 0.32, "B#1–Ge#6": 0.33, "B#1–Ge#4": 0.32}, "direction_of_B#1's_move": "0° from a ⟨111⟩ direction", "isotopes_in_r²SCAN": [{"change": "⁶Li in place of ⁷Li at Li#2", "wavenumber_cm⁻¹": 572, "shift_cm⁻¹": 2.3}, {"change": "¹⁰B in place of ¹¹B at B#1", "wavenumber_cm⁻¹": 595, "shift_cm⁻¹": 25.3}], "by_method_cm⁻¹": {"r²SCAN": 570, "PBEsol": 569, "RPBE": 580}, "methods'_range_as_%_of_their_mean": 2.0}, {"r²SCAN_wavenumber_cm⁻¹": 488, "degeneracy": 2, "split_in_this_cell_into_cm⁻¹": [488, 488], "lies": "64% above the host's phonon bands", "shares_of_its_kinetic_energy": {"B#1": 0.93, "Ge#4": 0.02, "Ge#5": 0.02, "Ge#6": 0.02}, "isotopes_in_r²SCAN": [{"change": "¹⁰B in place of ¹¹B at B#1", "wavenumber_cm⁻¹": 510, "shift_cm⁻¹": 22.1}], "by_method_cm⁻¹": {"r²SCAN": 488, "PBEsol": 486, "RPBE": 500}, "methods'_range_as_%_of_their_mean": 2.8}, {"r²SCAN_wavenumber_cm⁻¹": 388, "degeneracy": 2, "split_in_this_cell_into_cm⁻¹": [389, 387], "lies": "31% above the host's phonon bands", "shares_of_its_kinetic_energy": {"Li#2": 0.86, "Ge#7": 0.03, "Ge#8": 0.03, "Ge#9": 0.03}, "isotopes_in_r²SCAN": [{"change": "⁶Li in place of ⁷Li at Li#2", "wavenumber_cm⁻¹": 415, "shift_cm⁻¹": 27.0}], "by_method_cm⁻¹": {"r²SCAN": 389, "PBEsol": 378, "RPBE": 390}, "methods'_range_as_%_of_their_mean": 3.0}, {"r²SCAN_wavenumber_cm⁻¹": 355, "degeneracy": 1, "lies": "20% above the host's phonon bands", "shares_of_its_kinetic_energy": {"Li#2": 0.77, "Ge#9": 0.04, "Ge#7": 0.03, "B#1": 0.03, "Ge#8": 0.03, "Ge#4": 0.02, "Ge#5": 0.02, "Ge#6": 0.02}, "moves_for_a_longest_of_1": {"B#1": "0.09 0.09 -0.09", "Li#2": "0.59 0.60 -0.54", "Ge#4": "-0.05 0.00 0.00", "Ge#5": "0.00 -0.05 0.00", "Ge#7": "0.05 -0.02 0.02", "Ge#8": "-0.02 0.05 0.02", "Ge#9": "-0.03 -0.03 -0.05"}, "changes_of_bonds_with_those_moves": {"B#1–Li#2": 0.85, "Li#2–Ge#7": -0.4, "Li#2–Ge#9": -0.45, "Li#2–Ge#8": -0.38, "Li#2–Ge#4": 0.67, "Li#2–Ge#6": 0.63, "Li#2–Ge#5": 0.69, "Li#2–Ge#12": -0.65, "Li#2–Ge#10": -0.59, "Li#2–Ge#11": -0.64, "B#1–Ge#3": 0.2}, "direction_of_Li#2's_move": "3° from a ⟨111⟩ direction", "isotopes_in_r²SCAN": [{"change": "⁶Li in place of ⁷Li at Li#2", "wavenumber_cm⁻¹": 378, "shift_cm⁻¹": 22.3}, {"change": "¹⁰B in place of ¹¹B at B#1", "wavenumber_cm⁻¹": 356, "shift_cm⁻¹": 0.4}]}], "light_atoms_in_r²SCAN": [{"atom": "Li#2", "neighbours_Å": {"B#1": 2.311, "Ge#7": 2.53, "Ge#9": 2.53, "Ge#8": 2.53, "Ge#4": 2.657, "Ge#6": 2.658, "Ge#5": 2.658, "Ge#12": 2.899, "Ge#10": 2.899, "Ge#11": 2.9}, "principal_axes": [{"axis": "-0.19 -0.52 -0.83", "force_constant_eV/Å²": 3.57, "own_wavenumber_cm⁻¹": 372, "quartiles_cm⁻¹": [390, 390, 390]}, {"axis": "0.78 -0.59 0.19", "force_constant_eV/Å²": 3.51, "own_wavenumber_cm⁻¹": 369, "quartiles_cm⁻¹": [390, 390, 390]}, {"axis": "-0.59 -0.62 0.52", "force_constant_eV/Å²": 3.14, "own_wavenumber_cm⁻¹": 349, "quartiles_cm⁻¹": [360, 360, 360]}]}, {"atom": "B#1", "neighbours_Å": {"Ge#3": 2.153, "Ge#5": 2.202, "Ge#6": 2.202, "Ge#4": 2.202, "Li#2": 2.311}, "principal_axes": [{"axis": "-0.58 -0.58 0.58", "force_constant_eV/Å²": 12.2, "own_wavenumber_cm⁻¹": 548, "quartiles_cm⁻¹": [570, 570, 570]}, {"axis": "-0.73 0.06 -0.68", "force_constant_eV/Å²": 9.06, "own_wavenumber_cm⁻¹": 473, "quartiles_cm⁻¹": [490, 490, 490]}, {"axis": "-0.36 0.81 0.46", "force_constant_eV/Å²": 9.04, "own_wavenumber_cm⁻¹": 473, "quartiles_cm⁻¹": [490, 490, 490]}]}], "bonds_by_method_Å": {"Li#2–B#1": {"r²SCAN": 2.311, "PBEsol": 2.3, "RPBE": 2.298}, "mean from B#1 to Ge#3, Ge#5, Ge#6 and Ge#4": {"r²SCAN": 2.19, "PBEsol": 2.177, "RPBE": 2.174}}, "host_crystal": {"primitive_cell_Å": ["0.0000 2.8289 -2.8289", "-2.8285 -2.8288 0.0000", "0.0000 2.8289 2.8289"], "supercell_matrices": {"64 sites": [[2, 4, 2], [2, 0, 2], [2, 0, -2]]}}, "run_times": ["r²SCAN relaxation, force constants and local modes, in VASP, in the small cell, on a 2×2×2 k-mesh (65 atoms): 13,408 s on 32 vCPUs (Intel Xeon).", "r²SCAN relaxation and displacements, in VASP, in the small cell (65 atoms): 1,677 s on 16 vCPUs (Intel Xeon).", "PBEsol relaxation and displacements, in VASP, in the small cell, on a 2×2×2 k-mesh (65 atoms): 1,375 s on 32 vCPUs (Intel Xeon).", "RPBE relaxation and displacements, in VASP, in the small cell, on a 2×2×2 k-mesh (65 atoms): 1,539 s on 32 vCPUs (Intel Xeon).", "r²SCAN single point at another spin, in VASP, in the small cell, on a 2×2×2 k-mesh (65 atoms): 407 s on 32 vCPUs (Intel Xeon)."]}